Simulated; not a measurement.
{"formula": "C16H14O4", "space_group": "P-1", "property": "spin–orbit splittings at the band edges", "method": {"name": "r²SCAN with spin–orbit coupling", "program": "dft", "known_error": "In our tests on 11 semiconductors with no atom heavier than tellurium, r²SCAN's split-off energies were typically 5% under the measured ones (in Carrier and Wei, arXiv:cond-mat/0403409), while its gaps are usually too narrow, and its spin splittings have had only one test against measurement (Sakano et al., arXiv:1205.3005)."}, "notes": ["The bands, and so the gap, were made self-consistent with spin–orbit coupling, with no atom moved.", "The crystal has an inversion, which with time reversal keeps every level twofold, so no band's spins are split.", "Coordinates of k are in the reciprocal axes of the conventional cell.", "The remaining notes are on the crystal's structure and ground state.", "In a crystal of molecules, the gap in r²SCAN+rVV10 was typically 35 to 45% narrower than by G₀W₀ in our tests."], "structure": {"cell": {"a": 6.287, "b": 9.812, "c": 10.338, "alpha": 113.92, "beta": 90.39, "gamma": 97.87}, "sites": [["C", "2i", 0.0106, 0.3693, 0.1088], ["C", "2i", 0.0201, 0.5314, 0.1792], ["C", "2i", 0.0212, 0.7543, 0.6669], ["C", "2i", 0.0548, 0.8469, 0.3206], ["C", "2i", 0.0947, 0.8453, 0.8204], ["C", "2i", 0.1328, 0.2444, 0.6709], ["C", "2i", 0.1491, 0.4023, 0.7387], ["C", "2i", 0.1779, 0.7362, 0.8784], ["C", "2i", 0.1734, 0.6864, 0.5866], ["C", "2i", 0.1997, 0.6258, 0.1659], ["C", "2i", 0.2171, 0.7827, 0.241], ["C", "2i", 0.2885, 0.9659, 0.8318], ["C", "2i", 0.3382, 0.4951, 0.7238], ["C", "2i", 0.3597, 0.6642, 0.7884], ["C", "2i", 0.3879, 0.7175, 0.6654], ["C", "2i", 0.4596, 0.8893, 0.7328], ["H", "2i", 0.0332, 0.1033, 0.1153], ["H", "2i", 0.0691, 0.9683, 0.378], ["H", "2i", 0.1427, 0.2552, 0.3731], ["H", "2i", 0.15, 0.6152, 0.4741], ["H", "2i", 0.2339, 0.0525, 0.8049], ["H", "2i", 0.2421, 0.8053, 0.9881], ["H", "2i", 0.3202, 0.4605, 0.0422], ["H", "2i", 0.3533, 0.0225, 0.9425], ["H", "2i", 0.3631, 0.851, 0.2339], ["H", "2i", 0.4049, 0.2624, 0.6034], ["H", "2i", 0.383, 0.0849, 0.2093], ["H", "2i", 0.479, 0.9279, 0.6476], ["H", "2i", 0.5124, 0.703, 0.8534], ["H", "2i", 0.5069, 0.6588, 0.5975], ["O", "2i", 0.1579, 0.3133, 0.0353], ["O", "2i", 0.2901, 0.177, 0.596], ["O", "2i", 0.357, 0.573, 0.0826], ["O", "2i", 0.4875, 0.4368, 0.6539]], "relaxed_in": "r²SCAN+rVV10", "starting_structure": "a measured one from the Crystallography Open Database"}, "values": {"r²SCAN_gap_without_the_coupling_eV": 2.07, "r²SCAN_gap_with_the_coupling_eV": 2.07, "valence_top_at": "zone-boundary point k = (0, 0, 0.5)", "conduction_bottom_at": "Γ", "valence_spin_splitting_meV": 0, "valence_spin_splitting_coefficient_α_eV_Å": 0, "conduction_spin_splitting_meV": 0, "conduction_spin_splitting_coefficient_α_eV_Å": 0}, "ground_state": {"method": "r²SCAN+rVV10", "program": "dft", "energy_above_hull_meV_per_atom": 200, "magnetic_order": "none"}, "notes_on_the_results": {"notes": ["Without the coupling, neither edge is a threefold level that lies clear of the other bands, so no split-off energy is given.", "The remaining notes are on the crystal's structure and ground state.", "Its volume ends 6% smaller than in the measured structure from which it began. The calculation leaves out thermal and zero-point expansion."]}, "run_times": {"this_property": ["r²SCAN single point, 2 runs (68 atoms): 10 s (24 k-points) and 15 s (72 k-points) on 16 vCPUs (AMD EPYC).", "r²SCAN single point with band energies, 2 runs (68 atoms, 24 k-points): 10 s (bands at 17 k-points) and 18 s (bands at 53 k-points) on 16 vCPUs (AMD EPYC).", "r²SCAN+SOC single point with band energies (68 atoms, 24 k-points, with a search for the band edges over many further k-points): 26 s on 16 vCPUs (AMD EPYC).", "Together these used 21 vCPU-minutes."]}}